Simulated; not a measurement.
{"formula": "ScZr2Co3", "space_group": "P-3m1", "property": "magnetocrystalline anisotropy and orbital moments", "method": {"name": "r²SCAN with spin–orbit coupling, in the projected form, by second variation, summed by tetrahedra", "program": "dft", "known_error": "On 20 ferromagnetic metals in our tests, given their measured structures and orders, it had the measured easy direction for 16 and the anisotropy constant within a factor of two for 10, but another order can reverse its sign. r²SCAN has no unique form for spins that can tilt. On 60 random magnets with small cells, in the DFT code but with smearing, older PAW data and coarser k-meshes, the spin–orbit part in its multicollinear form, which we trust less, differed from the projected form's by a median of 21%, and had the other sign for 6. In the projected form, second variation came within 10% of self-consistent runs for 56 of the 58 of those that had both."}, "notes": ["The anisotropy field is 2K/M, the magnetic hardness is √(K/μ₀M²), and the bound on the energy product is for a coercivity as large as that field.", "The anisotropy is for 0 K, and includes the dipolar energy. We haven't tested the orbital moments against measurements.", "An element's sites are numbered as they come in the structure.", "The remaining notes are on the crystal's structure and ground state.", "r²SCAN can give a metal moments that are too large, or that the real one lacks, and can choose the wrong order."], "values": {"anisotropy_constant_MJ_per_m3": 0.059, "anisotropy_energy_meV_per_magnetic_atom": 0.012, "easy_axis": "c", "direction_is_clear_of_the_k_point_error": true, "anisotropy_field_T": 0.58, "magnetic_hardness_parameter": 1.06, "bound_on_the_energy_product_kJ_per_m3": 13, "spin_magnetisation_T": 0.26, "orbital_moments_μB": {"spins along c": {"Sc": -0.013, "Zr1": -0.005, "Zr2": -0.016, "Zr3": -0.01, "Co1": 0.047, "Co2": 0.052, "Co3": 0.047}, "spins along a": {"Sc": -0.012, "Zr1": -0.005, "Zr2": -0.016, "Zr3": -0.009, "Co1": 0.049, "Co2": 0.05, "Co3": 0.048}}}, "structure": {"cell": {"a": 4.508, "c": 11.044}, "sites": [["Sc", "2d", "1/3", "2/3", 0.1648], ["Zr", "1a", 0, 0, 0], ["Zr", "1b", 0, 0, 0.5], ["Zr", "2d", "1/3", "2/3", 0.6714], ["Co", "2c", 0, 0, 0.2518], ["Co", "2d", "1/3", "2/3", 0.419], ["Co", "2d", "1/3", "2/3", 0.9174]], "relaxed_in": "r²SCAN", "starting_structure": "a calculated one from the Alexandria database"}, "ground_state": {"method": "r²SCAN", "program": "dft", "energy_above_hull_meV_per_atom": 0, "magnetic_order": "ferromagnetic"}, "notes_on_the_results": {"notes": ["Spin–orbit coupling is added to the collinear state by second variation. In r²SCAN the spin moments within atomic spheres are Sc −0.28, Zr1 −0.30, Zr2 −0.29, Zr3 −0.29, Co1 1.37, Co2 1.43, Co3 1.36 μB. The magnetic atoms are taken to be those of Co1, Co2 and Co3.", "The easy axis is c. Spins at right angles to it, along a, cost 0.0120 meV per magnetic atom more, so K = 0.059 MJ/m³, to within about 0.006 from the k-points and how they are summed.", "In meV per magnetic atom, the energy along a less that along c is made of +0.0115 from spin–orbit coupling in second variation with smearing, +0.0005 from removing the smearing and +0.0000 from the dipolar fields between the atoms (without a sample's shape). Half the change in each element's spin–orbit energy is Sc −0.0010, Zr +0.0091, Co +0.0031. That splits what two elements cause together equally between them, and would add up to the first part if second order were exact.", "Orbital moments are means over a site's atoms, projected on orthogonalised (Löwdin) atomic orbitals, in second variation, and positive where parallel to the atom's spin.", "The dipolar part is summed over the spin density of the run without spin–orbit coupling. It leaves out each atom's field on itself, taking an atom to be all the points that lie nearest to it.", "In its projected form, r²SCAN sees the spin density only along the direction that is being tested, so a tilt of the spins away from that direction has no exchange field.", "The finest k-mesh has 1,944 points. The directions' energies are summed on it by tetrahedra, which have no smearing but converge more slowly with the k-mesh. The density, the spin and orbital moments and the elements' shares have a Gaussian smearing of 0.1 eV. The PAW data and the cutoff, of 561 eV, are the defaults of the DFT code."]}, "run_times": {"this_property": ["r²SCAN single point (12 atoms, 243 k-points, spin-polarised): 30 s on 4 vCPUs (Intel Xeon).", "NumPy and SciPy, dipolar sum over the spin density: 8 s on 4 vCPUs (Intel Xeon).", "r²SCAN single point with force-theorem magnetic anisotropy, continued from the converged state (12 atoms, 243 k-points, 1,944-point k-mesh for the non-self-consistent bands, spin-polarised): 4.4 min on 4 vCPUs (Intel Xeon).", "Together these used 20 vCPU-minutes."]}}